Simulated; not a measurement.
{"fragment": "TaI5", "formula": "TaI5", "covered_by": "CH3*, 10 in the cell, or 7.2 a nm²", "face": "Al₃Ta(110)", "about": "Part of a network of reactions for the thermal atomic layer deposition of Al3Ta on itself. The slab was cut from the crystal at rev-vdW-DF2's lattice (a = 3.846, c = 8.550 Å), and is 8.1 Å thick, with its lowest 57% of atoms held and Al outermost. In rev-vdW-DF2 it had the lowest surface energy of 23 endings of 9 low-index faces that aren't polar, each in its smallest cell, at chemical potentials midway between those of the film's equilibria with its two neighbouring solids. In rev-vdW-DF2's tests of this slab with Cl, CO and an adatom, a finer k-mesh than the energies' moved an energy of adsorption by up to 0.01 eV (0.7%), a wider cell (where the site was the same) by 0.01 eV (0.6%), and more held layers by 0.04 eV (2.3%), where the percentages are of those energies' mean size.", "method": "Plane-wave PAW DFT in our DFT code. rev-vdW-DF2 made the structures and vibrations, from starts that learned potentials proposed, and r²SCAN+rVV10, optB88-vdW and RPBE are single points on those structures. optB88-vdW is close kin to rev-vdW-DF2, so their agreement shows little. RPBE has no dispersion, so it binds large fragments too weakly, to the slab and to each other. A star marks what is adsorbed. Energies are electronic, with no zero-point energy unless they say so. PET-MAD ran with D3 dispersion. The slab is Al66Ta18, with its lowest 48 atoms held, in a cell of 1.40 nm² by 30 Å, with a dipole correction. Its k-mesh is 2×2 shifted for structures and 3×3 for energies, which are extrapolated from a Gaussian smearing of 0.2 eV. Each energy had a search for lower electronic states. rev-vdW-DF2's also tested for a magnet, and the other methods have spin only where it found one. In a bond or a structure the slab's atoms are marked (s) and the layer's (l), and z is from the slab's highest atom under the layer alone. Atoms count as bonded within 1.22 times the sum of their covalent radii plus 0.1 Å, and hollows of different stacking aren't told apart. Wavenumbers are with the slab held still, so by the reduced mass the stretch of a bond to one of its atoms is too low, by up to about half where that atom is much the lighter. The layer is held still too, so the stretch of a heavy atom's bond to one of its light atoms can be several times too low. The layer's copies are spectators, and whatever the equation names is added to them. Every structure has that same count, which stay whole on the slab but are arranged anew, and its energy is taken against the layer alone, as its own search arranged it, which needn't be the lowest way. What is added can squeeze the spectators into the rest of a small cell, which can cost more than on a wide face at this coverage. Only a metal atom that is added, bare or in a complex, may bond to spectators, and not if one of its ligands is their like. Any other bond to one counts as another species, and so as another step. Whether such a layer would form, or last at a process's temperature, isn't tested here.", "the_layer_alone_in_rev-vdW-DF2": {"copies_by_their_bonds": {"C to 1 Al": 9, "C to 1 Al and 1 Ta; H to 1 Ta": 1}}, "known_errors": ["Against 9 binding energies of H, O and small molecules on Ru, Rh and Ir, derived from measurements, the mean absolute error was 0.33 eV (29% of the mean size) in rev-vdW-DF2, 0.49 (43%) in r²SCAN+rVV10, 0.33 (29%) in optB88-vdW and 0.29 (25%) in RPBE. In rev-vdW-DF2, all of them were too strong. RPBE's error is mostly that of NH₃ and two alkanes, which it binds too weakly or not at all. In rev-vdW-DF2, 7 differences between them of over 0.2 eV (0.61 on average) were 25% off, and 100% had the right sign. So rev-vdW-DF2 missed our pass mark (0.2 eV and 25%, with differences under 50% off and 85% right in sign). Trends between faces are barely tested. No measured case had a halogen, a precursor or a large ligand, or was on Mo or a compound.", "In all 26 whole reactions that were checked against tabulated enthalpies (of metal halides, carbonyls and RuO₄), all four methods put the way from the gaseous precursor to the film too far uphill, by a mean 1.6 to 1.9 eV a molecule (47% to 57% of the mean size). Their spread doesn't show this error, and how it's shared among the steps is unknown.", "That check is of clean faces. Among spectators only two values were checked, water's binding among O on Ru and CO's barrier to burning among O on Rh (with 0.44 of a layer, against the measured 0.5), and the mean absolute error was 0.18 eV (20% of the mean size) in rev-vdW-DF2, 0.33 (37%) in r²SCAN+rVV10, 0.18 (21%) in optB88-vdW and 0.27 (30%) in RPBE. These are too few for a pass.", "A lower arrangement may exist. A fragment that is no step's reactant has seldom had such a start.", "Of 161 random states and tops on covered faces, a search twice as long from another seed found one lower by over 0.1 eV for 29 (18%), by 1.12 eV at most, and only a higher one for 25. It found one for 1 of the 2 that had none.", "In 14 random cases with no spin in the narrower cells, VASP's r²SCAN+rVV10 gave the saddles' heights over their two ends within 0.008 eV of this program's on average (1.0% of their mean size), and 0.04 eV at worst."], "search": "The learned potential PET-MAD relaxed 56 starts, and then 96 changes to the lowest. The starts brought the free molecule down onto the layer or into a hole in it, or took its poses from the clean face, so a lower form may lie behind a barrier. Some were set aside, as one of the slab's atoms left its site (13 starts). Another learned potential relaxed the lowest again. DFT relaxed 5 of the proposed structures.", "reaction": "TaI5(g) → TaI5*", "its_energy_eV": {"covered": {"rev-vdW-DF2": -0.58, "r²SCAN+rVV10": -0.71, "optB88-vdW": -0.78, "RPBE": 0.49, "range": "1.27 eV, 198% of their mean size (0.20 eV without RPBE)", "signs": "differ, but only by RPBE's"}, "clean": {"rev-vdW-DF2": -2.69, "r²SCAN+rVV10": -2.89, "optB88-vdW": -2.66, "RPBE": -1.1}}, "rise_from_the_clean_face_eV": {"rev-vdW-DF2": 2.11, "r²SCAN+rVV10": 2.17, "optB88-vdW": 1.88, "RPBE": 1.6, "range": "0.57 eV, 29% of their mean size (0.29 eV without RPBE)", "signs": "agree"}, "in_rev-vdW-DF2": {"bonded": "it lies clear of the slab", "bonded_on_the_clean_face": "Ta to 3 Al and 1 Ta; I to 2 Al (×2); I to 1 Al (×2)", "bonds_to_the_slab_Å": "none, and the nearest contact is 5.11 Å", "own_bonds_Å": {"Ta1–I2": 2.61, "Ta1–I3": 2.72, "Ta1–I4": 2.71, "Ta1–I5": 2.7, "Ta1–I6": 2.71}, "bader_charge_e": -0.05, "bader_charges_e": {"Ta1": 1.73, "I2": -0.28, "I3": -0.39, "I4": -0.36, "I5": -0.36, "I6": -0.38}, "work_function_eV": {"the_layer_alone": 4.8, "with_it": 4.67}, "wavenumbers_cm-1": "8 10 16 18 26 26 31 53 64 69 77 81 94 123 158 185 187 211", "to_the_nearest_spectators_Å": ["I3–H(l) 3.08", "I4–H(l) 3.29", "I3–H(l) 3.29"], "structure_Å": "Ta1 0.00 0.00 5.60; I2 -0.45 -0.33 8.15; I3 -1.65 -1.79 4.39; I4 2.00 -1.79 5.27; I5 1.85 1.96 5.46; I6 -1.88 1.88 5.07; H(l) -2.31 0.03 1.99; H(l) 3.23 -0.53 2.49; H(l) 0.68 -3.16 2.51"}, "notes": ["TaI5* is bound differently on the clean face (Ta to 3 Al and 1 Ta; I to 2 Al (×2); I to 1 Al (×2)), so the two faces' values are of unlike states."], "doubts": ["Some of these results are doubtful; see the notes after them."], "notes_on_the_results": {"doubts": ["In rev-vdW-DF2 1 of 5 starts of TaI5* on the clean face didn't stay as they were. The lowest of those became TaI4* + I*, 1.18 eV below the given state, which may be short-lived."]}, "run_times": ["a search for a fragment's layers with the learned potential PET-MAD (172 atoms): 5,309 s on 16 vCPUs (AMD EPYC).", "anneals by molecular dynamics, and relaxations with a learned potential, and not DFT (124 atoms): 147 s on one shared H100.", "relaxations with a learned potential, and not DFT, 2 runs (124 to 130 atoms): 3 to 4 s each on one shared H100.", "rev-vdW-DF2 relaxation of a slab in our DFT code, 10 runs (124 to 130 atoms): 135 to 912 s each on 16 vCPUs (AMD EPYC, Intel Xeon).", "rev-vdW-DF2 single point on a slab in our DFT code, with a search for lower electronic states, 4 runs (124 to 130 atoms): 40 to 471 s each on 16 vCPUs (AMD EPYC).", "a search for a fragment's poses with the learned potential PET-MAD (90 atoms): 703 s on 16 vCPUs (Intel Xeon).", "a search for a fragment's poses among spectators with the learned potential PET-MAD (130 atoms): 1,661 s on 16 vCPUs (Intel Xeon).", "r²SCAN+rVV10 single point on a slab in our DFT code, with a search for lower electronic states, 2 runs (124 to 130 atoms): 208 to 282 s each on 16 vCPUs (AMD EPYC, Intel Xeon).", "optB88-vdW single point on a slab in our DFT code, with a search for lower electronic states, 2 runs (124 to 130 atoms): 156 to 262 s each on 16 vCPUs (Intel Xeon).", "RPBE single point on a slab in our DFT code, with a search for lower electronic states, 2 runs (124 to 130 atoms): 65 to 87 s each on 16 vCPUs (AMD EPYC).", "rev-vdW-DF2 single point on a slab in our DFT code, with a search for lower electronic states (130 atoms): 305 s on 32 vCPUs (Intel Xeon).", "rev-vdW-DF2 force constants of an adsorbate by finite differences in our DFT code (130 atoms): 670 s on 16 vCPUs (AMD EPYC)."]}